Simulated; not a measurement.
{"step": "MoBr* + H* → Mo* + HBr*", "face": "Mo(110)", "about": "Part of a network of reactions for the thermal atomic layer deposition of Mo on itself. The slab was cut from the crystal at rev-vdW-DF2's lattice (a = 3.149 Å), and is 6.7 Å thick, with its lowest 50% of atoms held. In rev-vdW-DF2's tests of this slab with Cl, CO and an adatom, a finer k-mesh than the energies' moved an energy of adsorption by up to 0.03 eV (1.5%), a wider cell (where the site was the same) by 0.02 eV (0.8%), and more held layers by 0.02 eV (0.9%), where the percentages are of those energies' mean size. ", "method": "Plane-wave PAW DFT in our DFT code. rev-vdW-DF2 made the structures and vibrations, from starts that learned potentials proposed, and r²SCAN+rVV10, optB88-vdW and RPBE are single points on those structures. optB88-vdW is close kin to rev-vdW-DF2, so their agreement shows little, and RPBE has no dispersion, so it binds large fragments too weakly. A star marks what is adsorbed. Each fragment is alone in its cell on a clean face, where a film that grows is crowded and rough. Energies are electronic, with no zero-point energy unless they say so. The slab is Mo64, with its lowest 32 atoms held, in a cell of 1.12 nm² by 27.5 Å, with a dipole correction. Its k-mesh is 2×2 shifted for structures and 3×3 for energies, which are extrapolated from a Gaussian smearing of 0.2 eV. Each energy had a search for lower electronic states. rev-vdW-DF2's also tested for a magnet, and the other methods have spin only where it found one. Wavenumbers are with the slab held still, so by the reduced mass the stretch of a bond to one of its atoms is too low, by up to about half where that atom is much the lighter. Reactants and products are each at their lowest found, and apart, from runs that aren't among those timed here. Atoms count as bonded within 1.22 times the sum of their covalent radii plus 0.1 Å, and hollows of different stacking aren't told apart.", "search": "The learned potential PET-MAD began 36 scans and 80 guesses with the bonds half made, and refined the lowest. Another learned potential climbed from 32 copies of the lowest tops. DFT tried 2 of the lowest paths, and a lower one may exist. Moves between sites and conformers are taken to be faster than the step. One calculator jumped between all these structures, which is the likely cause of any warning on its trajectory's energy.", "known_errors": ["Against 15 barriers of small molecules on Ru, Rh, Ir and NiAl, derived from measurements (three are those of functionals that match molecular beams, one of them RPBE), the mean absolute error was 0.41 eV (46% of the mean size) in rev-vdW-DF2, 0.50 (55%) in r²SCAN+rVV10, 0.35 (39%) in optB88-vdW and 0.16 (18%) in RPBE. On average rev-vdW-DF2 put the 7 from the gas 0.56 eV (77%) too low, the 5 splittings on the surface 0.29 eV (31%) too low and the 3 recombinations 0.28 eV (22%) too high. In rev-vdW-DF2, 29 differences between them of over 0.2 eV (0.87 on average) were 58% off, and 86% had the right sign. So rev-vdW-DF2 missed our pass mark (0.2 eV and 25%, with differences under 50% off and 85% right in sign). RPBE met it. Trends between faces are barely tested. No measured case had a halogen, a precursor or a large ligand, or was on Mo or a silicide.", "In all 26 whole reactions that were checked against tabulated enthalpies (of metal halides, carbonyls and RuO₄), all four methods put the way from the gaseous precursor to the film too far uphill, by a mean 1.6 to 1.9 eV a molecule (47% to 57% of the mean size). Their spread doesn't show this error, and how it's shared among the steps is unknown.", "A random 162 steps were searched again on PET-MAD alone, about three times as hard and from another seed. In rev-vdW-DF2 its top was over 0.1 eV lower (about 14% of a typical barrier) in 24, and that much higher in 11. Only 10 of the lower ones were converged saddles that lead to the products, and those were at most 0.5 eV lower.", "As a test of the program alone, VASP made r²SCAN+rVV10 single points on the same structures for 1099 steps of smaller fragments without spin. Its barriers differed from our DFT code's by a mean 0.004 eV (0.6% of their mean size), and by at most 0.03."], "outcome": "On the lowest proposed path DFT couldn't converge this step's saddle, so the barrier is only an estimate, which may be too high or too low. The top is no stationary point: DFT relaxed it with its reacting coordinates held where PET-MAD's path was highest, and with springs on any other bond within the adsorbate that was about to part. ", "reaction_energy_eV": {"rev-vdW-DF2": 2.25, "r²SCAN+rVV10": 2.46, "optB88-vdW": 2.27, "RPBE": 2.26, "range": "0.21 eV, 9% of their mean size (0.21 eV without RPBE)", "signs": "agree"}, "in_rev-vdW-DF2": {"apart": {"MoBr*": "Mo to 4 Mo; Br to 1 Mo", "H*": "H to 3 Mo", "Mo*": "Mo to 4 Mo", "HBr*": "Br to 2 Mo"}, "at_the_top": {"bonds_to_the_slab_Å": {"Mo1–Mo(s)": [2.38, 2.39, 2.78, 2.87], "Br2–Mo(s)": [2.67, 2.83, 2.84], "H3–Mo(s)": [2.09, 2.13]}, "own_bonds_Å": {"Br2–H3": 1.55}, "bader_charge_e": -0.63, "bader_charges_e": {"Mo1": -0.12, "Br2": -0.35, "H3": -0.16}, "work_function_eV": {"clean": 4.84, "with_it": 4.34}, "d_band_centre_of_the_bonded_atoms_when_clean_eV": -0.21, "largest_move_of_a_slab_atom_Å": 0.09, "wavenumbers_cm-1": "473i 139i 55 100 112 134 233 308 1398"}}, "notes": ["In rev-vdW-DF2, r²SCAN+rVV10, optB88-vdW, RPBE the top lies below the reactants or the products, so the barrier is only the rise to the higher of those."], "run_times": ["a search for a fragment's poses with the learned potential PET-MAD (66 atoms): 107 s on 16 vCPUs (AMD EPYC).", "a search for a step's saddles with the learned potential PET-MAD (67 atoms): 1,172 s on 16 vCPUs (AMD EPYC).", "rev-vdW-DF2 search for a saddle and its ends in our DFT code, with the learned potential PET-MAD choosing the steps (67 atoms): 1,421 s on 16 vCPUs (AMD EPYC).", "rev-vdW-DF2 relaxation of a slab in our DFT code (64 atoms): 29 s on 16 vCPUs (AMD EPYC).", "rev-vdW-DF2 single point on a slab in our DFT code, with a search for lower electronic states, 3 runs (64 to 67 atoms): 26 to 332 s each on 16 vCPUs (AMD EPYC).", "r²SCAN+rVV10 single point on a slab in our DFT code, with a search for lower electronic states, 2 runs (64 to 67 atoms): 130 to 239 s each on 16 vCPUs (AMD EPYC).", "optB88-vdW single point on a slab in our DFT code, with a search for lower electronic states, 2 runs (64 to 67 atoms): 61 to 62 s each on 16 vCPUs (AMD EPYC).", "RPBE single point on a slab in our DFT code, with a search for lower electronic states, 2 runs (64 to 67 atoms): 35 to 45 s each on 16 vCPUs (AMD EPYC).", "searches for saddles and their ends with a learned potential, and not DFT (67 atoms): 27 s on one shared H100.", "rev-vdW-DF2 force constants of an adsorbate by finite differences in our DFT code (67 atoms): 362 s on 16 vCPUs (AMD EPYC)."]}